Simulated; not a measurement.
{"formula": "VNi6Rh2", "space_group": "C2/m", "property": "plasma frequency and Fermi velocity", "method": {"name": "r²SCAN", "program": "The DFT code and BoltzTraP2 26.3.1", "known_error": "In our tests on 28 metals, its plasma frequencies missed the measured ones by 13% in the median and were mostly too high, most of all in the magnets Fe and FeSn, at 1.7 and 2.6 times the measured."}, "notes": ["BoltzTraP2 interpolated the bands from 4225 irreducible k-points. The sums over the Fermi surface are at 300 K, without spin–orbit coupling. The plasma frequency is Drude's, unscreened. All electrons are taken to have one mean free path λ, which isn't calculated. Correlations that make electrons heavier are left out.", "These are the figures of the magnetic order that is given, and can change much with that order.", "The remaining notes are on the crystal's structure and ground state.", "r²SCAN can give a metal moments that are too large, or that the real one lacks, and can choose the wrong order."], "values": {"plasma_frequency_eV": 3.97, "rms_fermi_velocity_1e5_m_per_s": 2.94, "resistivity_times_mean_free_path_1e-16_ohm_m2": 10.3, "lowest_plasma_frequency_eV": 3.47, "highest_plasma_frequency_eV": 4.31, "resistivity_times_mean_free_path_along_best_axis_1e-16_ohm_m2": 9.12, "resistivity_times_mean_free_path_along_worst_axis_1e-16_ohm_m2": 12.5, "spin_polarisation_of_current_percent": -5}, "structure": {"cell": {"a": 10.917, "b": 3.53, "c": 5.695, "beta": 108.83}, "sites": [["V", "2a", 0, 0, 0], ["Ni", "4i", 0.1169, 0, 0.6769], ["Ni", "4i", 0.2254, 0, 0.3322], ["Ni", "4i", 0.3293, 0, 0.9989], ["Rh", "4i", 0.4452, 0, 0.6758]], "relaxed_in": "r²SCAN", "starting_structure": "a calculated one from the Alexandria database"}, "ground_state": {"method": "r²SCAN", "program": "dft", "energy_above_hull_meV_per_atom": 39, "magnetic_order": "ferrimagnetic"}, "notes_on_the_results": {"notes": ["The plasma frequency is 4.31 eV along b, 4.09 at 6° from the normal to the bc plane and 3.47 at 6° from c, with a root mean square of 3.97.", "The resistivity times λ is 9.12 × 10⁻¹⁶ Ω m² along b, 9.89 at 14° from the normal to the bc plane and 12.5 at 14° from c, with a harmonic mean of 10.3.", "The mean plasma frequency is 2.73 eV for the majority spin and 2.88 eV for the minority spin, which add in squares. In these sums the two spins have 0.21 and 0.59 states per eV and atom, with root-mean-square velocities of 3.95 and 2.48 × 10⁵ m/s. With one relaxation time, the current's spin polarisation is 5%, in favour of the minority spin."]}, "run_times": {"this_property": ["r²SCAN single point with band energies, 20 runs (9 atoms, 972 k-points, spin-polarised): from 29 s (bands at 279 k-points) to 47 s (bands at 320 k-points) on 16 vCPUs, summing to 11 min.", "BoltzTraP2, band interpolation and Boltzmann transport, 3 runs (9 atoms): from 7 s (16 bands, 218 irreducible k-points) to 14 s (17 bands, 1,513 irreducible k-points) on 4 vCPUs (Intel Xeon), summing to 29 s.", "BoltzTraP2, band interpolation and Boltzmann transport (9 atoms, 17 bands, 4,225 irreducible k-points): 2.0 min on 32 vCPUs (AMD EPYC).", "Together these used 4.2 vCPU-hours."]}}